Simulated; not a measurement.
{"formula": "CaCuZn6", "space_group": "P4/mmm", "property": "orbital make-up of the electronic states", "method": {"name": "r²SCAN, with Löwdin's projections of the states", "program": "our DFT code", "known_error": "In our tests on 61 crystals, our DFT code and VASP agreed within 0.05 eV on a centre and 1 point on a share nine times in ten, but another choice of orbitals often changes a share by 10 to 60% of itself, and typically moves a centre by 0.1 eV, or by 0.3 for an early metal's d and 0.7 for a metal's p."}, "notes": ["Our DFT code projects the states on free atoms' orbitals, made orthogonal by Löwdin's method, and our own script averages over energy, so counts and shares are approximate.", "A shell's centre is the mean energy of the middle 80% of its filled states, over all its element's atoms, and its marks are the means around their 10% and 90% points. Its count includes its share of the bonds, so a formally empty shell has one too.", "In our tests against measurement (in arXiv:1505.05245 and arXiv:2007.11150), r²SCAN put the d states of Zn and Cd 1.6 to 3.2 eV too high.", "Energies are from the Fermi level, and states are counted down to −12 eV, or −17 for Zn 3d. A shell may have gaps between its marks, so its centre is a mean and needn't be a level. Weight in a distant band can pull a mark far out, and the centre too.", "Densities of states are of both spins, and are converged to about 5%, except beside narrow peaks and in dips. Those at the Fermi level are averaged over about 0.1 eV, so beside a steep edge they take in its tail.", "The empty d shell of Ca is projected on for the shares, and not for the counts.", "The d shell of Ca is wide enough to take in part of the neighbours' states, so its weight at the Fermi level can be too high."], "caution": "Some of these results are doubtful; see the notes after them.", "values": {"filled_shells": {"Cu 3d": {"electrons_per_atom": 9.8, "centre_eV": -3.39, "lower_mark_eV": -4.3, "upper_mark_eV": -2.7}, "Zn 3d": {"electrons_per_atom": 10.0, "centre_eV": -7.43, "lower_mark_eV": -7.9, "upper_mark_eV": -6.9}}, "states_at_the_fermi_level_per_eV_per_atom": 0.38, "mean_states_per_eV_per_atom_in_ranges_from_the_fermi_level": {"−1.5 to 0 eV": 0.38, "−0.3 to 0 eV": 0.41, "0 to 0.3 eV": 0.39, "0 to 1.5 eV": 0.34}, "shares_at_the_fermi_level_percent": {"Ca 3d": 19, "Cu 3d": 2, "Zn 3d": 1, "the rest": 78}, "states_at_the_fermi_level_per_eV_per_atom_of_its_element": {"Ca 3d": 0.57, "Cu 3d": 0.065, "Zn 3d": 0.007}}, "structure": {"cell": {"a": 4.124, "c": 8.126}, "sites": [["Ca", "1a", 0, 0, 0], ["Cu", "1b", 0, 0, 0.5], ["Zn", "2h", 0.5, 0.5, 0.151], ["Zn", "4i", 0, 0.5, 0.3352]], "relaxed_in": "r²SCAN", "starting_structure": "a calculated one from the Alexandria database"}, "ground_state": {"method": "r²SCAN", "program": "our DFT code", "energy_above_hull_meV_per_atom": 107, "magnetic_order": "none"}, "notes_on_the_results": {"notes": ["Within 1.5 eV of the Fermi level the density of states, per eV and atom and averaged over about 0.1 eV, is highest (0.44) at −0.35 eV. Within 1.5 eV of the Fermi level it is lowest (0.26) at +1.45 eV.", "The rest of the states lies in shells that aren't named, such as most elements' outer s, or in no orbital, as between the atoms. At the Fermi level it is so large that the named shells are a poor description. Most metals' empty p shells aren't projected on, so their neighbours' counts and shares take in part of that weight."]}, "run_times": {"this_property": ["Our DFT code, r²SCAN single point with density of states, 2 runs (8 atoms, 405 k-points, 2,048-point k-mesh for the density of states): 11 to 22 s each on 16 vCPUs.", "Of these, the runs added for the analysis of the shells (methods run: r²SCAN) used 2.9 vCPU-minutes.", "Of these, the runs added for the analysis of the Fermi level (methods run: r²SCAN) used 5.9 vCPU-minutes.", "A calculation may also rest on runs that weren't added for it."]}}